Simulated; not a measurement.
{"formula": "BiZrIrO6", "space_group": "P-31c", "property": "relaxed structure and formation energy", "method": {"name": "r²SCAN", "program": "dft", "known_error": "On oxides and halides in our tests, it missed measured formation enthalpies by 0.07 eV per atom and volumes by 1% on average. Its competing phases and elements may have used any of our builds. Put on one zero, their energies agreed within 0.13 meV per atom in nine of ten, but about one magnetic run in fifty ended in another state."}, "notes": ["A learned potential took the relaxation's first steps, and DFT finished it. No distortion of lower symmetry was looked for, except any that an order of spins or orbitals brings, so the crystal may be unstable against one.", "The values with spin–orbit coupling rest on a further run, with no atom moved and the spins started along c. All the others leave it out. In our tests on four compounds of Pb, formation energies lay 0.12 eV per atom below measured enthalpies on average without the coupling, and 0.03 below with it.", "The hull is built from a list of measured and predicted phases of these elements, in the same method. Most of those were relaxed by a learned potential and then loosely by DFT, which in a few left the potential's cell as it was.", "In our tests the cohesive energies of 22 transition metals missed by 0.4 eV per atom on average, and a compound carries its elements' errors in proportion.", "Without spin–orbit coupling, which lowers free atoms of Tl, Pb, Bi and Po, the cohesive energy is too high.", "The states at the Fermi level are averaged over about 0.1 eV.", "Our list of phases has no other structure of this formula, so none was compared.", "Without a U, r²SCAN can turn an insulating oxide or halide with moments into a metal.", "The magnetic orders were compared without spin–orbit coupling, which is strong on Ir, and can change which is lowest.", "r²SCAN can give a metal moments that are too large, or that the real one lacks, and can choose the wrong order."], "caution": "Some of these results are doubtful; see the notes after them.", "values": {"formation_energy_eV_per_atom": -1.828, "energy_above_hull_meV_per_atom": 114, "cohesive_energy_eV_per_atom": 5.4, "band_gap_eV": 0.0, "states_at_fermi_level_per_eV_per_atom": 0.27, "unenhanced_sommerfeld_coefficient_mJ_per_K2_per_mol_of_atoms": 0.63, "density_g_per_cm3": 8.03, "volume_Å3_per_atom": 13.53, "magnetic_order": "ferromagnetic", "kind_of_order_is_decided_in_this_method": true, "net_moment_μB_per_formula_unit": 2.0, "formation_energy_with_spin_orbit_eV_per_atom": -1.79, "band_gap_with_spin_orbit_eV": 0.0, "states_at_fermi_level_with_spin_orbit_per_eV_per_atom": 0.18, "dimensions_of_bonding": 3, "is_polar": false, "nearest_neighbours_Å": {"Ir–O": 1.97, "Zr–O": 2.1, "Bi–O": 2.36}, "neighbours": {"Bi": "6 O at 2.36 Å [BiO₆ octahedron]", "Zr": "6 O at 2.10 Å [ZrO₆ octahedron, angles 79 to 95°]", "Ir": "6 O at 1.97 Å [IrO₆ octahedron, angles 85 to 92°]", "O": "1 Ir at 1.97 Å, 1 Zr at 2.10 Å (Ir–O–Zr 98°) and 1 Bi at 2.36 Å"}, "shortest_distances_of_other_pairs_Å": {"Zr–Ir": 3.08, "Bi–Zr": 3.95, "Bi–Ir": 3.95}, "lowest_mixture_of_other_formulas": [{"formula": "Bi3Ir3O11", "space_group": "Pn-3", "share_of_atoms": 0.63, "formation_energy_eV_per_atom": -1.102, "structure_is_from": "the Materials Project"}, {"formula": "ZrO2", "space_group": "P2_1/c", "share_of_atoms": 0.333, "formation_energy_eV_per_atom": -3.742, "structure_is_from": "the Materials Project"}, {"formula": "O2", "space_group": "C2/m", "share_of_atoms": 0.037, "formation_energy_eV_per_atom": -0.028, "structure_is_from": "the Materials Project"}], "energy_above_that_mixture_meV_per_atom": 114}, "structure": {"cell": {"a": 5.328, "c": 9.907}, "sites": [["Bi", "2b", 0, 0, 0], ["Zr", "2c", "1/3", "2/3", 0.25], ["Ir", "2d", "2/3", "1/3", 0.25], ["O", "12i", 0.0178, 0.3692, 0.6386]], "relaxed_in": "r²SCAN", "before_relaxation": {"source": "a calculated one from the Alexandria database", "space_group": "P-31c", "cell": {"a": 5.384, "c": 10.009}, "sites": [["Bi", "2b", 0, 0, 0], ["Zr", "2c", "1/3", "2/3", 0.25], ["Ir", "2d", "2/3", "1/3", 0.25], ["O", "12i", 0.0176, 0.3681, 0.6383]]}}, "notes_on_the_results": {"notes": ["Through its 6 O, Bi shares corners with 6 Zr and 6 Ir. Through its 6 O, Zr shares edges with 3 Ir, and corners with 6 Bi. Through its 6 O, Ir shares edges with 3 Zr, and corners with 6 Bi.", "The formation energy is relative to rhombohedral Bi, ω-Zr (lower in r²SCAN than its usual form), fcc Ir and O₂ molecules.", "The Ir ions lie on a symmetry axis and, by a rough count from the net moment, may have their d level partly filled. Uniform strains that split it led to no clearly lower state, but no run started from a Jahn–Teller distortion that alternates from ion to ion. So r²SCAN could have missed a gap that needs such a distortion, or an order of the orbitals or charges.", "It has no gap, as the valence and conduction bands overlap, by at least 0.23 eV.", "With spin–orbit coupling it has no gap, as the valence and conduction bands, of both spins together, overlap by at least 0.12 eV. Without it there is none, as they overlap by at least 0.23 eV. The two overlaps come from different k-points, so a change in them needn't all be the coupling's."]}, "run_times": {"relaxation_and_ground_state": ["The learned potential PET-MAD, first guess at the structure, which DFT may not use (18 atoms): 16 s on 4 vCPUs (AMD EPYC).", "r²SCAN single point, 3 runs (18 atoms): from 12 s (150 k-points, light settings) to 13 s (75 k-points, spin-polarised, light settings) on 4 vCPUs (AMD EPYC), summing to 38 s.", "r²SCAN single point, 17 runs (spin-polarised): from 6 s (18 atoms, 150 k-points, light settings) to 40 s (36 atoms, 300 k-points) on 16 vCPUs (AMD EPYC), summing to 4.6 min.", "r²SCAN relaxation (18 atoms, 196 k-points, spin-polarised, 6 steps): 15 s on 16 vCPUs (AMD EPYC).", "r²SCAN single point with band energies, 6 runs (18 atoms, 600 k-points, spin-polarised): from 19 s (bands at 30 k-points) to 57 s (bands at 410 k-points) on 16 vCPUs (AMD EPYC), summing to 3.0 min.", "r²SCAN single point with density of states (18 atoms, 75 k-points, 600-point k-mesh for the density of states, spin-polarised): 15 s on 16 vCPUs (AMD EPYC).", "r²SCAN+SOC single point with density of states (18 atoms, 75 k-points, 600-point k-mesh for the density of states): 31 s on 16 vCPUs (AMD EPYC).", "r²SCAN+SOC single point with band energies (18 atoms, 75 k-points, bands at 18 k-points): 20 s on 16 vCPUs (AMD EPYC).", "Together these used 2.4 vCPU-hours."]}}